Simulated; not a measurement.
{"formula": "Pd5InP", "space_group": "P4/mmm", "property": "plasma frequency and Fermi velocity", "method": {"name": "r²SCAN", "program": "The DFT code and BoltzTraP2 26.3.1", "known_error": "In our tests on 28 metals, its plasma frequencies missed the measured ones by 13% in the median and were mostly too high, most of all in the magnets Fe and FeSn, at 1.7 and 2.6 times the measured."}, "notes": ["BoltzTraP2 interpolated the bands from 192 irreducible k-points. The sums over the Fermi surface are at 300 K, without spin–orbit coupling. The plasma frequency is Drude's, unscreened. All electrons are taken to have one mean free path λ, which isn't calculated. Correlations that make electrons heavier are left out."], "values": {"plasma_frequency_eV": 3.4, "rms_fermi_velocity_1e5_m_per_s": 6.74, "resistivity_times_mean_free_path_1e-16_ohm_m2": 29.9, "lowest_plasma_frequency_eV": 3.16, "highest_plasma_frequency_eV": 3.84, "resistivity_times_mean_free_path_along_best_axis_1e-16_ohm_m2": 22.3, "resistivity_times_mean_free_path_along_worst_axis_1e-16_ohm_m2": 35.9}, "structure": {"cell": {"a": 3.946, "c": 6.97}, "sites": [["Pd", "1a", 0, 0, 0], ["Pd", "4i", 0, 0.5, 0.299], ["In", "1c", 0.5, 0.5, 0], ["P", "1b", 0, 0, 0.5]], "relaxed_in": "r²SCAN", "starting_structure": "a calculated one from the Materials Project"}, "ground_state": {"method": "r²SCAN", "program": "dft", "energy_above_hull_meV_per_atom": 0, "magnetic_order": "none"}, "notes_on_the_results": {"notes": ["The plasma frequency is 3.16 eV in the ab plane and 3.84 along c, with a root mean square of 3.40.", "The resistivity times λ is 35.9 × 10⁻¹⁶ Ω m² in the ab plane and 22.3 along c, with a harmonic mean of 29.9."]}, "run_times": {"this_property": ["r²SCAN single point with band energies, 2 runs (7 atoms, 392 k-points): 6 s (bands at 75 k-points) and 10 s (bands at 192 k-points) on 4 vCPUs (AMD EPYC).", "r²SCAN single point with band energies (7 atoms, 392 k-points, bands at 320 k-points): 7 s on 16 vCPUs (AMD EPYC).", "BoltzTraP2, band interpolation and Boltzmann transport, 2 runs (7 atoms, 6 bands): 7 s (192 irreducible k-points) and 8 s (75 irreducible k-points) on 4 vCPUs (AMD EPYC).", "Together these used 3.9 vCPU-minutes."]}}